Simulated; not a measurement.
{"step": "C2H6* → C2H5* + H*", "face": "Ni(111)", "about": "Part of a network of reactions for the thermal atomic layer deposition of Ni on itself. The slab was cut from the crystal at rev-vdW-DF2's lattice (a = 3.497 Å), and is 6.1 Å thick, with its lowest 50% of atoms held. It's a magnet in rev-vdW-DF2, with up to 0.7 μB on an atom, and the learned potentials that proposed its structures take no spin. In rev-vdW-DF2's tests of this slab with Cl, CO and an adatom, a finer k-mesh than the energies' moved an energy of adsorption by up to 0.01 eV (0.8%), a wider cell (where the site was the same) by 0.007 eV (0.4%), and more held layers by 0.01 eV (0.6%), where the percentages are of those energies' mean size. r²SCAN+rVV10 makes the clean slab a stronger magnet than rev-vdW-DF2 does (0.81 μB an atom against 0.65), and can stand apart on it: counted from CH₄ and H₂, it puts a C atom 0.48 eV higher, against at most 0.13 on the pure metals without spin.", "method": "Plane-wave PAW DFT in our DFT code. rev-vdW-DF2 made the structures and vibrations, from starts that learned potentials proposed, and r²SCAN+rVV10, optB88-vdW and RPBE are single points on those structures. optB88-vdW is close kin to rev-vdW-DF2, so their agreement shows little, and RPBE has no dispersion, so it binds large fragments too weakly. A star marks what is adsorbed. Each fragment is alone in its cell on a clean face, where a film that grows is crowded and rough. Energies are electronic, with no zero-point energy unless they say so. The slab is Ni64, with its lowest 32 atoms held, in a cell of 0.85 nm² by 22.5 Å, with a dipole correction. Its k-mesh is 2×2 shifted for structures and 3×3 shifted for energies, which are extrapolated from a Gaussian smearing of 0.2 eV. Each energy had a search for lower electronic states. rev-vdW-DF2's also tested for a magnet, and the other methods have spin only where it found one. Wavenumbers are with the slab held still, so by the reduced mass the stretch of a bond to one of its atoms is too low, by up to about half where that atom is much the lighter. Reactants and products are each at their lowest found, and apart, from runs that aren't among those timed here. Free molecules and solids were relaxed in rev-vdW-DF2 too, in cells and meshes of their own, and each method has one cutoff for them and the slab. Atoms count as bonded within 1.22 times the sum of their covalent radii plus 0.1 Å, and hollows of different stacking aren't told apart.", "search": "The learned potential PET-MAD began 18 scans and 40 guesses with the bonds half made, and refined the lowest, which it also tried at 24 other places. Another learned potential climbed from 32 copies of the lowest tops. DFT tried 2 of the lowest paths, and a lower one may exist. Moves between sites and conformers are taken to be faster than the step. One calculator jumped between all these structures, which is the likely cause of any warning on its trajectory's energy.", "known_errors": ["Against 15 barriers of small molecules on Ru, Rh, Ir and NiAl, derived from measurements (three are those of functionals that match molecular beams, one of them RPBE), the mean absolute error was 0.41 eV (46% of the mean size) in rev-vdW-DF2, 0.50 (55%) in r²SCAN+rVV10, 0.35 (39%) in optB88-vdW and 0.16 (18%) in RPBE. On average rev-vdW-DF2 put the 7 from the gas 0.56 eV (77%) too low, the 5 splittings on the surface 0.29 eV (31%) too low and the 3 recombinations 0.28 eV (22%) too high. In rev-vdW-DF2, 29 differences between them of over 0.2 eV (0.87 on average) were 58% off, and 86% had the right sign. So rev-vdW-DF2 missed our pass mark (0.2 eV and 25%, with differences under 50% off and 85% right in sign). RPBE met it. Trends between faces are barely tested. No measured case had a halogen, a precursor or a large ligand, or was on Mo or a silicide.", "A random 162 steps were searched again on PET-MAD alone, about three times as hard and from another seed. In rev-vdW-DF2 its top was over 0.1 eV lower (about 14% of a typical barrier) in 24, and that much higher in 11. Only 10 of the lower ones were converged saddles that lead to the products, and those were at most 0.5 eV lower.", "As a test of the program alone, VASP made r²SCAN+rVV10 single points on the same structures for 1099 steps of smaller fragments without spin. Its barriers differed from our DFT code's by a mean 0.004 eV (0.6% of their mean size), and by at most 0.03."], "outcome": "The top is a saddle that was converged on DFT's forces, with a negative curvature along its mode. DFT relaxations from its two sides gave the structures before and after it. Those could stop at 0.05 eV/Å, so either may be a shelf and no true minimum.", "top_above_the_reactants_eV": {"rev-vdW-DF2": 0.72, "r²SCAN+rVV10": 0.79, "optB88-vdW": 0.81, "RPBE": 1.07, "range": "0.35 eV, 41% of their mean size (0.09 eV without RPBE)"}, "top_above_the_free_molecule_eV": {"rev-vdW-DF2": 0.48, "r²SCAN+rVV10": 0.48, "optB88-vdW": 0.51, "RPBE": 1.24, "range": "0.76 eV, 112% of their mean size (0.03 eV without RPBE)", "signs": "agree"}, "reaction_energy_eV": {"rev-vdW-DF2": 0.05, "r²SCAN+rVV10": -0.05, "optB88-vdW": 0.21, "RPBE": 0.59, "range": "0.64 eV, 284% of their mean size (0.26 eV without RPBE)", "signs": "differ"}, "rates": {"about": "By transition-state theory, at kT/h over the highest in free energy of the top and the two sides, with no tunnelling, diffusion or count of equivalent paths. Where two fragments meet, a constant is per site, and is to be multiplied by both coverages. The adsorbate's atoms vibrate harmonically on a rigid slab, with imaginary modes and those under 50 cm⁻¹ raised to that, which understates the entropy of what is loosely bound.", "°C": [200, 300, 400], "forward": {"rev-vdW-DF2_zero_point_change_to_the_top_eV": -0.15, "rev-vdW-DF2_prefactor_over_the_top_at_300_°C_per_s": "1.9e+11", "log10_rate_constant_per_s": {"rev-vdW-DF2": [5.2, 6.3, 7.1], "r²SCAN+rVV10": [4.5, 5.7, 6.5], "optB88-vdW": [4.2, 5.5, 6.4], "RPBE": [1.5, 3.2, 4.4], "range": [3.7, 3.1, 2.7], "range_without_RPBE": [1.0, 0.8, 0.7]}}, "backward": {"rev-vdW-DF2_zero_point_change_to_the_top_eV": 0.0, "rev-vdW-DF2_prefactor_over_the_top_at_300_°C_per_s": "2.8e+13", "log10_rate_constant_per_s": {"rev-vdW-DF2": [6.3, 7.6, 8.5], "r²SCAN+rVV10": [4.4, 6.1, 7.2], "optB88-vdW": [7.0, 8.2, 9.0], "RPBE": [8.3, 9.2, 9.9], "range": [3.9, 3.1, 2.7], "range_without_RPBE": [2.6, 2.1, 1.8]}}, "from_the_gas": {"about": "Of an ideal gas that is trapped at every collision, and then either leaves or takes this step, on 15 sites a nm².", "collisions_per_site_and_s_at_10_Pa": [15000.0, 13000.0, 12000.0], "log10_chance_per_collision": {"rev-vdW-DF2": [-6.5, -5.7, -5.1], "r²SCAN+rVV10": [-6.6, -5.8, -5.2], "optB88-vdW": [-6.8, -5.9, -5.3], "RPBE": [-14.6, -12.4, -10.8], "range": [8.1, 6.7, 5.7], "range_without_RPBE": [0.3, 0.2, 0.2]}}}, "in_rev-vdW-DF2": {"apart": {"C2H6*": "no bond to the slab", "C2H5*": "C to 3 Ni", "H*": "H to 3 Ni"}, "along_the_path": {"before": {"eV_against_the_top_on_the_structures_mesh": -0.72, "parting_C5–H8_Å": 1.11, "bonded": "no bond to the slab"}, "top": {"eV_against_the_top_on_the_structures_mesh": 0.0, "parting_C5–H8_Å": 1.59, "bonded": "C to 1 Ni; H to 1 Ni"}, "after": {"eV_against_the_top_on_the_structures_mesh": -0.57, "parting_C5–H8_Å": 2.75, "bonded": "C to 2 Ni; H to 1 Ni; H to 3 Ni"}}, "at_the_top": {"bonds_to_the_slab_Å": {"C5–Ni(s)": [2.1], "H8–Ni(s)": [1.57]}, "own_bonds_Å": {"C1–H2": 1.1, "C1–H3": 1.1, "C1–H4": 1.1, "C1–C5": 1.52, "C5–H6": 1.1, "C5–H7": 1.1}, "bader_charge_e": -0.11, "bader_charges_e": {"C1": 0.03, "H2": 0.01, "H3": 0.01, "H4": -0.0, "C5": -0.14, "H6": 0.03, "H7": 0.04, "H8": -0.08}, "work_function_eV": {"clean": 5.33, "with_it": 4.71}, "d_band_centre_of_the_bonded_atoms_when_clean_eV": -1.46, "moment_of_the_cell_μB": {"clean": 41.45, "with_it": 40.79}, "largest_move_of_a_slab_atom_Å": 0.19, "wavenumbers_cm-1": "881i 62 78 126 197 230 338 528 658 863 942 1015 1115 1193 1353 1386 1420 1426 1565 2907 2924 2959 2988 3006", "structure_Å": "C1 0.00 0.00 3.00; H2 -0.09 -0.29 4.06; H3 0.27 1.07 2.97; H4 0.83 -0.57 2.57; C5 -1.31 -0.28 2.29; H6 -2.16 0.27 2.72; H7 -1.57 -1.35 2.27; H8 -1.28 0.82 1.14; Ni(s) -1.27 -0.44 0.19"}}, "notes": ["In RPBE the reactant lies above the free molecule at this structure, so that method's rates here mean little.", "No barrier was sought between the gas and its adsorbed state."], "run_times": ["a search for a fragment's poses with the learned potential PET-MAD (72 atoms): 195 s on 16 vCPUs (AMD EPYC).", "a search for a step's saddles with the learned potential PET-MAD (72 atoms): 541 s on 16 vCPUs (AMD EPYC).", "rev-vdW-DF2 search for a saddle and its ends in our DFT code, with the learned potential PET-MAD choosing the steps (72 atoms): 2,290 s on 16 vCPUs (Intel Xeon).", "rev-vdW-DF2 relaxation of a slab in our DFT code (64 atoms): 78 s on 16 vCPUs (AMD EPYC).", "rev-vdW-DF2 single point on a slab in our DFT code, with a search for lower electronic states, 3 runs (64 to 72 atoms): 145 to 208 s each on 16 vCPUs (AMD EPYC, Intel Xeon).", "r²SCAN+rVV10 single point on a slab in our DFT code, with a search for lower electronic states, 2 runs (64 to 72 atoms): 443 to 550 s each on 16 vCPUs (AMD EPYC, Intel Xeon).", "optB88-vdW single point on a slab in our DFT code, with a search for lower electronic states, 2 runs (64 to 72 atoms): 158 to 166 s each on 16 vCPUs (AMD EPYC).", "RPBE single point on a slab in our DFT code, with a search for lower electronic states, 2 runs (64 to 72 atoms): 316 to 324 s each on 16 vCPUs (Intel Xeon).", "searches for saddles and their ends with a learned potential, and not DFT (72 atoms): 24 s on one shared H100.", "rev-vdW-DF2 force constants of an adsorbate by finite differences in our DFT code, 2 runs (72 atoms): 529 to 538 s each on 16 vCPUs (Intel Xeon)."]}